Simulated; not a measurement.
{"material": "amorphous SiO₂/largely crystalline HfO₂ with an oxide layer of 50% Ge and 50% La, at 3.6×10¹⁴ cations/cm²", "family": "thinner and thicker dipole layers between amorphous silica and largely crystalline hafnia", "design": {"dopant": "La", "codopant": "Ge", "share": 50, "cations": 4}, "added_cations_1e14_per_cm2": {"Ge": 1.81, "La": 1.81}, "method": "Learned potentials made this structure. NEP89 quenched the two films, and PET-MAD relaxed them, and then, with every mass set to 25 u, melted the middle of the stack at 5000 K, held it at 3200 K for 4.5 ps, cooled it to 1400 K in 9 ps and then to 100 K, and relaxed it. r²SCAN at 500 eV (PAW, Γ point, dipole correction) then relaxed it for up to 12 steps, towards 0.12 eV/Å. Atoms tagged 0 stayed where the potentials put them, and those tagged 2 moved as one body. The undoped stacks' and crystalline oxides' values were calculated beforehand in the DFT code, with the same PAW files. A threshold shift is the vacuum step of a blank, which is the same stack with a layer of HfO₂, less this stack's. The blank's layer has as many cations as this one. What HSE06 adds to the blank is taken from a blank with eight. No cell was tested for whether bonds still join the silica to the hafnia.", "check_against_measurements": "At this dose the method failed its check. With La, Al and Y, mean shifts from the blank were 0.165 V off, where predicting no shift gives 0.166, though the three came out in the measured order. From the stack with no layer, which wasn't the check's zero, they were 0.05 V off. The measured values were interpolated or scaled from other doses, and the other elements and quantities are unchecked at this one. No measured shift was compared for Ge. Measured with La alone, in other stacks: −55 mV for each 10¹⁴/cm² (Suarez-Segovia et al., IEEE Electron Device Letters), and −0.35 V from a cap of unknown dose (Sato et al., VLSI Symposium 2008).", "limits": "There is no silicon channel, gate metal or fixed charge, and the layer was put at the interface by hand. The potentials have no explicit long-range electrostatics. PET-MAD's energies favour large dipoles more than r²SCAN's do, so it probably exaggerates differences between layers. The slab's free faces can set its gap. The melt's height is fixed by an assumed volume for each oxide, which the added thickness mostly repeats.", "note": "This is one small glass. Its step scatters from glass to glass by 0.6 to 1.2 V, depending on the layer, so only the mean of many is a prediction. A state's shares are as the DFT code divides it among the atoms, and another division would give other shares.", "zero_of_the_shifts": "The blank only adds HfO₂ to HfO₂, which should shift nothing, yet its vacuum step lies 0.21 ± 0.05 V from that of the stack with no layer, for an unknown cause. So the zero of these shifts is unsure by about that much, and those from the blank were mostly more negative than the measured ones.", "threshold_shift_of_all_cells_V": {"mean": -0.225, "standard_error": 0.069, "cells": 127, "mean_from_the_stack_with_no_layer": -0.007}, "r2SCAN": {"vacuum_step_hafnia_less_silica_eV": -0.949, "slab_gap_eV": 3.977, "highest_filled_state_shares": {"Si": 0.0, "O": 0.94, "Hf": 0.05, "La": 0.0, "Ge": 0.0}, "lowest_empty_state_shares": {"Si": 0.04, "O": 0.46, "Hf": 0.45, "La": 0.01, "Ge": 0.04}, "threshold_shift_V": -0.99, "largest_force_left_eV_per_angstrom": 0.068, "dopants": {"Ge": {"effective_coordination_number": 3.93, "oxygen_bond_angstrom": 1.765, "share_of_its_oxygens_on_Si": 0.5, "share_of_its_oxygens_on_Hf": 0.75}, "La": {"effective_coordination_number": 4.88, "oxygen_bond_angstrom": 2.396, "share_of_its_oxygens_on_Si": 0.27, "share_of_its_oxygens_on_Hf": 0.91}}, "Si_O_Si_bridges": 40, "oxygens_on_one_Si": 16, "O_O_bonds": 0}, "structure_from_the_learned_potentials": {"cell_angstrom": [10.5, 10.5, 28.0], "elements": "Si O O Si O O O O O O O O O O Si O O O O Si O Si O Si O O O Si O O Si O Si Si O O O O O Si O O Si Si Si Si Si O O O O O O Si Si O O O Si Si Si Si O O O O O O Si Si O O O O O Hf O O Hf Hf O O O Hf Hf O Hf O Hf O O Hf O O O O O O O O O O Hf Hf O Hf O Hf Hf Hf O O Hf O O O O O O O O Hf O O O O O O Hf O O Hf O Hf Hf O Hf O Hf Hf Hf O O O O O O O La O O La Ge Ge O", "tags": "01100000110010110111111101010010011001101110101111100110110000110000011012222112121222122211122222122121112111112111221112112121122211112221212211111111111", "positions_angstrom": [[5.218, 5.362, 7.977], [0.797, 9.699, 12.17], [8.331, 3.705, 9.41], [4.324, 3.213, 6.088], [1.137, 1.319, 5.904], [6.629, 0.207, 6.106], [0.399, 10.289, 8.058], [4.559, 6.758, 7.418], [0.407, 4.394, 9.53], [2.732, 1.448, 12.546], [2.836, 3.386, 5.446], [2.194, 7.564, 6.634], [0.92, 8.407, 9.958], [7.838, 1.337, 8.224], [1.013, 2.92, 9.25], [9.025, 6.206, 9.842], [4.456, 1.588, 6.217], [8.906, 8.885, 9.632], [7.026, 7.3, 10.93], [5.153, 3.152, 15.732], [5.511, 5.487, 9.57], [4.297, 9.976, 9.417], [3.595, 2.076, 18.401], [6.108, 0.872, 11.294], [0.028, 6.51, 5.486], [4.361, 6.792, 14.819], [10.154, 7.907, 7.639], [0.637, 8.2, 11.546], [5.563, 3.87, 5.212], [4.366, 4.037, 7.511], [3.272, 1.666, 10.958], [4.326, 9.26, 6.266], [7.028, 4.199, 5.914], [9.42, 4.878, 9.082], [1.666, 7.14, 12.118], [3.38, 8.829, 8.63], [7.637, 2.713, 6.122], [5.462, 9.987, 10.595], [3.072, 0.302, 10.12], [1.472, 2.885, 6.183], [6.897, 6.187, 14.139], [9.595, 7.721, 11.831], [8.573, 7.562, 10.561], [0.607, 7.782, 6.316], [6.816, 4.645, 13.581], [0.201, 0.11, 6.437], [5.916, 6.894, 15.247], [6.535, 4.835, 11.981], [4.656, 6.684, 11.757], [1.307, 3.706, 15.912], [6.331, 8.454, 15.504], [1.792, 2.91, 7.774], [9.182, 0.542, 6.125], [5.957, 6.054, 11.036], [8.489, 2.082, 9.501], [9.522, 5.233, 7.535], [4.859, 1.99, 11.036], [2.22, 2.721, 10.343], [10.381, 8.952, 8.871], [7.81, 1.194, 6.622], [5.103, 0.162, 6.658], [3.623, 8.076, 7.205], [10.171, 1.941, 9.507], [2.55, 5.021, 13.782], [5.194, 0.178, 8.266], [0.514, 9.245, 5.602], [6.644, 5.122, 7.209], [0.252, 3.848, 5.71], [9.777, 5.136, 5.948], [0.397, 0.456, 15.856], [5.97, 1.893, 16.287], [8.309, 4.967, 5.226], [4.938, 4.159, 17.027], [5.522, 8.637, 20.963], [5.523, 5.918, 20.779], [2.025, 7.172, 22.36], [2.024, 5.919, 20.779], [1.201, 0.622, 14.406], [8.982, 5.88, 18.492], [5.52, 1.917, 22.352], [8.185, 9.481, 18.436], [3.77, 0.624, 22.717], [3.425, 9.791, 19.149], [7.271, 9.754, 21.249], [0.272, 4.51, 21.266], [2.019, 3.392, 20.97], [3.375, 7.178, 13.101], [7.269, 3.064, 22.786], [9.019, 1.917, 22.355], [9.022, 3.395, 20.974], [8.083, 3.768, 14.012], [1.526, 5.815, 15.329], [7.305, 6.948, 18.998], [7.271, 8.318, 22.782], [2.015, 0.668, 20.765], [9.026, 5.923, 20.785], [9.019, 0.67, 20.766], [2.024, 8.639, 20.962], [8.724, 9.167, 14.132], [0.27, 3.063, 22.788], [5.52, 0.666, 20.765], [6.338, 6.24, 16.673], [3.772, 4.507, 21.259], [2.011, 0.728, 18.702], [10.386, 4.568, 19.205], [5.658, 5.591, 18.566], [3.774, 8.32, 22.781], [2.955, 3.806, 17.477], [5.612, 1.263, 18.425], [2.116, 3.057, 14.041], [10.241, 9.493, 16.365], [3.777, 4.798, 19.123], [5.523, 7.17, 22.361], [10.038, 5.686, 15.09], [3.372, 9.192, 13.286], [7.42, 1.823, 18.731], [7.269, 0.622, 22.722], [3.775, 5.875, 22.734], [2.393, 5.768, 17.095], [8.998, 4.083, 17.139], [0.292, 3.178, 13.609], [3.773, 9.755, 21.245], [7.404, 4.489, 19.155], [0.4, 1.987, 18.72], [7.273, 5.876, 22.739], [3.564, 2.786, 15.568], [9.023, 8.641, 20.971], [0.519, 9.729, 19.064], [9.157, 2.842, 18.79], [5.522, 3.391, 20.967], [0.28, 5.876, 22.742], [2.019, 1.917, 22.353], [9.664, 1.518, 15.771], [6.672, 8.272, 17.612], [9.638, 3.592, 15.23], [5.791, 10.068, 17.638], [0.274, 9.757, 21.247], [0.267, 0.622, 22.722], [9.025, 7.174, 22.367], [9.653, 7.814, 15.091], [7.272, 4.509, 21.264], [8.702, 7.493, 16.837], [3.77, 3.064, 22.782], [0.277, 8.32, 22.781], [4.83, 7.412, 18.329], [7.533, 1.474, 10.687], [1.198, 7.709, 14.893], [1.683, 0.601, 16.778], [7.193, 0.119, 14.82], [0.023, 7.298, 18.506], [6.325, 0.634, 12.858], [2.55, 7.474, 18.791], [9.774, 8.878, 18.099], [2.082, 10.311, 13.137], [5.577, 3.871, 14.346]]}, "structure_after_r2SCAN": {"cell_angstrom": [10.5, 10.5, 28.0], "elements": "Si O O Si O O O O O O O O O O Si O O O O Si O Si O Si O O O Si O O Si O Si Si O O O O O Si O O Si Si Si Si Si O O O O O O Si Si O O O Si Si Si Si O O O O O O Si Si O O O O O Hf O O Hf Hf O O O Hf Hf O Hf O Hf O O Hf O O O O O O O O O O Hf Hf O Hf O Hf Hf Hf O O Hf O O O O O O O O Hf O O O O O O Hf O O Hf O Hf Hf O Hf O Hf Hf Hf O O O O O O O La O O La Ge Ge O", "tags": "01100000110010110111111101010010011001101110101111100110110000110000011012222112121222122211122222122121112111112111221112112121122211112221212211111111111", "positions_angstrom": [[5.218, 5.362, 7.977], [0.768, 9.81, 12.135], [8.329, 3.727, 9.395], [4.324, 3.213, 6.088], [1.137, 1.319, 5.904], [6.629, 0.207, 6.106], [0.399, 10.289, 8.058], [4.559, 6.758, 7.418], [0.41, 4.419, 9.526], [2.735, 1.546, 12.525], [2.836, 3.386, 5.446], [2.194, 7.564, 6.634], [0.914, 8.428, 9.965], [7.838, 1.337, 8.224], [1.003, 2.942, 9.242], [9.041, 6.23, 9.864], [4.456, 1.588, 6.217], [8.901, 8.909, 9.603], [7.01, 7.369, 10.865], [5.135, 3.409, 15.713], [5.503, 5.507, 9.561], [4.286, 9.994, 9.42], [3.669, 2.368, 18.388], [6.084, 0.934, 11.267], [0.028, 6.51, 5.486], [4.352, 7.004, 14.795], [10.154, 7.907, 7.639], [0.61, 8.293, 11.557], [5.563, 3.87, 5.212], [4.366, 4.037, 7.511], [3.266, 1.708, 10.934], [4.326, 9.26, 6.266], [7.028, 4.199, 5.914], [9.421, 4.901, 9.09], [1.634, 7.242, 12.15], [3.38, 8.829, 8.63], [7.637, 2.713, 6.122], [5.443, 10.027, 10.606], [3.06, 0.331, 10.11], [1.472, 2.885, 6.183], [6.857, 6.411, 14.068], [9.565, 7.808, 11.834], [8.569, 7.602, 10.55], [0.607, 7.782, 6.316], [6.803, 4.852, 13.565], [0.201, 0.11, 6.437], [5.913, 7.121, 15.204], [6.533, 4.952, 11.959], [4.633, 6.788, 11.688], [1.319, 3.961, 15.849], [6.312, 8.683, 15.461], [1.792, 2.91, 7.774], [9.182, 0.542, 6.125], [5.938, 6.138, 10.999], [8.484, 2.104, 9.492], [9.522, 5.233, 7.535], [4.849, 2.046, 10.961], [2.217, 2.762, 10.319], [10.381, 8.952, 8.871], [7.81, 1.194, 6.622], [5.103, 0.162, 6.658], [3.623, 8.076, 7.205], [10.164, 1.963, 9.491], [2.586, 5.224, 13.745], [5.194, 0.178, 8.266], [0.514, 9.245, 5.602], [6.644, 5.122, 7.209], [0.252, 3.848, 5.71], [9.777, 5.136, 5.948], [0.423, 0.703, 15.835], [6.003, 2.178, 16.252], [8.309, 4.967, 5.226], [4.931, 4.426, 16.994], [5.584, 8.976, 20.92], [5.585, 6.257, 20.736], [2.088, 7.512, 22.318], [2.086, 6.258, 20.736], [1.163, 0.763, 14.363], [9.018, 6.184, 18.431], [5.582, 2.256, 22.309], [8.23, 9.744, 18.402], [3.832, 0.963, 22.674], [3.492, 10.101, 19.1], [7.333, 10.094, 21.206], [0.334, 4.849, 21.223], [2.082, 3.731, 20.927], [3.383, 7.31, 13.051], [7.331, 3.403, 22.743], [9.081, 2.256, 22.312], [9.084, 3.734, 20.931], [8.079, 4.009, 14.029], [1.562, 6.056, 15.293], [7.332, 7.227, 18.95], [7.333, 8.658, 22.74], [2.078, 1.008, 20.722], [9.088, 6.262, 20.742], [9.081, 1.009, 20.723], [2.086, 8.978, 20.919], [8.744, 9.4, 14.148], [0.332, 3.403, 22.745], [5.582, 1.005, 20.722], [6.364, 6.469, 16.621], [3.834, 4.846, 21.216], [2.088, 1.034, 18.657], [10.437, 4.902, 19.16], [5.704, 5.859, 18.517], [3.836, 8.66, 22.738], [2.948, 4.071, 17.487], [5.684, 1.548, 18.367], [2.136, 3.273, 14.009], [10.292, 9.74, 16.361], [3.811, 5.11, 19.083], [5.585, 7.51, 22.318], [10.076, 5.926, 15.036], [3.349, 9.324, 13.213], [7.49, 2.114, 18.677], [7.331, 0.962, 22.679], [3.837, 6.215, 22.691], [2.376, 6.021, 17.075], [9.06, 4.362, 17.108], [0.314, 3.375, 13.576], [3.835, 10.094, 21.202], [7.466, 4.784, 19.109], [0.535, 2.376, 18.663], [7.335, 6.215, 22.696], [3.558, 3.01, 15.563], [9.085, 8.981, 20.928], [0.555, 10.086, 19.034], [9.232, 3.146, 18.768], [5.584, 3.73, 20.924], [0.342, 6.215, 22.699], [2.081, 2.256, 22.31], [9.702, 1.776, 15.77], [6.715, 8.538, 17.561], [9.67, 3.846, 15.207], [5.883, 10.363, 17.559], [0.336, 10.096, 21.204], [0.329, 0.961, 22.679], [9.087, 7.513, 22.324], [9.69, 8.054, 15.082], [7.334, 4.848, 21.221], [8.704, 7.71, 16.779], [3.832, 3.404, 22.74], [0.339, 8.659, 22.738], [4.879, 7.688, 18.263], [7.525, 1.505, 10.678], [1.245, 7.949, 14.871], [1.721, 0.904, 16.731], [7.181, 0.362, 14.804], [0.064, 7.62, 18.46], [6.26, 0.766, 12.842], [2.618, 7.744, 18.759], [9.838, 9.201, 18.091], [2.045, 10.433, 13.116], [5.547, 4.103, 14.314]]}, "run_times": ["melt and quench of 2 cells with the learned potential PET-MAD, 64 runs (155 atoms): 2,180 to 5,433 s each on 4 vCPUs (AMD EPYC, Intel Xeon).", "r²SCAN relaxation, 128 runs (155 atoms): 104 to 811 s each on 16 vCPUs (AMD EPYC, Intel Xeon).", "HSE06 single point, 4 runs (155 atoms): 494 to 588 s each on 16 vCPUs (AMD EPYC)."]}